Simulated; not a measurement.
{"formula": "Na2Ni2USe4", "space_group": "P-1", "property": "orbital make-up of the electronic states", "method": {"name": "r²SCAN, with Löwdin's projections of the states", "program": "our DFT code", "known_error": "In our tests on 61 crystals, our DFT code and VASP agreed within 0.05 eV on a centre and 1 point on a share nine times in ten, but another choice of orbitals often changes a share by 10 to 60% of itself, and typically moves a centre by 0.1 eV, or by 0.3 for an early metal's d and 0.7 for a metal's p."}, "notes": ["Our DFT code projects the states on free atoms' orbitals, made orthogonal by Löwdin's method, and our own script averages over energy, so counts and shares are approximate.", "A shell's centre is the mean energy of the middle 80% of its filled states, over all its element's atoms, and its marks are the means around their 10% and 90% points. Its count includes its share of the bonds, so a formally empty shell has one too.", "Energies are from the Fermi level, and states are counted down to −12 eV, or −17 for U 6d and Se 4p. A shell may have gaps between its marks, so its centre is a mean and needn't be a level. Weight in a distant band can pull a mark far out, and the centre too.", "In reality the 5f states of U are much changed by spin–orbit coupling and by correlation, which are left out, so their figures are only a rough guide.", "Densities of states are of both spins, and are converged to about 5%, except beside narrow peaks and in dips. Those at the Fermi level are averaged over about 0.1 eV, so beside a steep edge they take in its tail.", "The rest of the states lies in shells that aren't named, such as most elements' outer s, or in no orbital, as between the atoms. Most metals' empty p shells aren't projected on, so their neighbours' counts and shares take in part of that weight.", "The d shell of U is wide enough to take in part of the neighbours' states, so its weight in the filled states and at the Fermi level can be too high.", "These states are calculated without spin–orbit coupling, which would split Se 4p.", "The remaining notes are on the crystal's structure and ground state.", "A partly filled 5f shell has several states in r²SCAN, and a calculation can end in one that is up to 0.1 eV per atom above the lowest, with another gap and another ranking of the magnetic orders. In our tests, r²SCAN's volumes for metals with moments on uranium ran from 4% too small to 7% too large. An order of the 5f electrons can distort a crystal far more here than it really does: in our tests it strained a cubic one by 3.5%.", "DFT can miss strong correlation in the 5f bands of uranium, so the real states at the Fermi level may be quite different.", "r²SCAN can give a metal moments that are too large, or that the real one lacks, and can choose the wrong order."], "caution": "The crystal's structure or ground state is in some doubt; see the notes after the results.", "values": {"filled_shells": {"Ni 3d": {"electrons_per_atom": 8.8, "centre_eV": -1.86, "lower_mark_eV": -3.9, "upper_mark_eV": -0.6}, "U 6d": {"electrons_per_atom": 2.6, "centre_eV": null, "lower_mark_eV": null, "upper_mark_eV": -1.1}, "U 5f": {"electrons_per_atom": 3.0, "centre_eV": -0.83, "lower_mark_eV": -2.9, "upper_mark_eV": -0.2}, "Se 4p": {"electrons_per_atom": 4.7, "centre_eV": -3.53, "lower_mark_eV": -5.1, "upper_mark_eV": -1.4}}, "states_at_the_fermi_level_per_eV_per_atom": 0.27, "mean_states_per_eV_per_atom_in_ranges_from_the_fermi_level": {"−1.5 to 0 eV": 0.98, "−0.3 to 0 eV": 0.49, "0 to 0.3 eV": 0.21, "0 to 1.5 eV": 0.46}, "shares_at_the_fermi_level_percent": {"Ni 3d": 48, "U 5f": 34, "Se 4p": 9, "U 6d": 6, "the rest": 3}, "states_at_the_fermi_level_per_eV_per_atom_of_its_element": {"Ni 3d": 0.58, "U 6d": 0.13, "U 5f": 0.81, "Se 4p": 0.055}}, "structure": {"cell": {"a": 3.945, "b": 7.483, "c": 7.518, "alpha": 111.42, "beta": 91.55, "gamma": 105.01}, "sites": [["Na", "2i", 0.133, 0.2647, 0.5671], ["Ni", "2i", 0.3403, 0.6184, 0.0024], ["U", "1a", 0, 0, 0], ["Se", "2i", 0.1958, 0.4191, 0.203], ["Se", "2i", 0.489, 0.9572, 0.2507]], "relaxed_in": "r²SCAN", "starting_structure": "a calculated one from the Alexandria database"}, "ground_state": {"method": "r²SCAN", "program": "our DFT code", "energy_above_hull_meV_per_atom": 81, "magnetic_order": "ferrimagnetic", "kind_of_order_is_decided_in_this_method": false}, "notes_on_the_results": {"notes": ["Part of U 6d lies far down, among the s bands, which pull its lower mark down to −13.4 eV, and can pull its centre too, which comes out at −4.61 eV, so neither is given as a value.", "Within 1.5 eV of the Fermi level the density of states, per eV and atom and averaged over about 0.1 eV, is highest (1.42) at −1.15 eV. It stays above half of that from −2.03 to −0.73 eV, which reaches beyond those 1.5 eV. Within 1.5 eV of the Fermi level it is lowest (0.20) at +0.15 eV.", "The remaining notes are on the crystal's structure and ground state.", "The crystal's relaxation began in space group C2/m with 9 atoms in the primitive cell, and didn't keep that symmetry.", "The ground state's moments on uranium are the spins alone, without the orbital moments that spin–orbit coupling brings. The real moments on uranium, and their order, may be quite different, and in many such metals they vanish."]}, "run_times": {"this_property": ["Our DFT code, r²SCAN single point with density of states (18 atoms, 180 k-points, 10×10×10 k-mesh for the density of states, spin-polarised): 17 min on 16 vCPUs (Intel Xeon)."]}}